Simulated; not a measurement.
{"material": "amorphous SiO₂/largely crystalline HfO₂ with an oxide layer of 75% Ca and 25% In", "family": "dipole layers between amorphous silica and largely crystalline hafnia", "design": {"dopant": "In", "codopant": "Ca", "share": 75}, "added_cations_1e14_per_cm2": {"Ca": 5.44, "In": 1.81}, "method": "Learned potentials made this structure. NEP89 quenched the two films, and PET-MAD relaxed them, and then, with every mass set to 25 u, melted the middle of the stack at 5000 K, held it at 3200 K for 4.5 ps, cooled it to 1400 K in 9 ps and then to 100 K, and relaxed it. r²SCAN at 500 eV (PAW, Γ point, dipole correction) then relaxed it for up to 12 steps, towards 0.12 eV/Å. Atoms tagged 0 stayed where the potentials put them, and those tagged 2 moved as one body. The undoped stacks' and crystalline oxides' values were calculated beforehand in the DFT code, with the same PAW files. A threshold shift is the vacuum step of a blank, which is the same stack with a layer of HfO₂, less this stack's.", "check_against_measurements": "This method missed its check: for six elements, differences between mean shifts were 0.32 V off, where 0.25 was allowed and predicting no change gives 0.44. That supports a large change's direction, and not its size. The other quantities are unchecked. No measured shift was compared for Ca. No measured shift was compared for In.", "limits": "There is no silicon channel, gate metal or fixed charge, and the layer was put at the interface by hand. The potentials have no explicit long-range electrostatics. PET-MAD's energies favour large dipoles more than r²SCAN's do, so it probably exaggerates differences between layers. The slab's free faces can set its gap. The melt's height is fixed by an assumed volume for each oxide, which the added thickness mostly repeats.", "note": "This is one small glass. Its step scatters from glass to glass by 0.6 to 1.2 V, depending on the layer, so only the mean of many is a prediction. A state's shares are as the DFT code divides it among the atoms, and another division would give other shares.", "zero_of_the_shifts": "The blank only adds HfO₂ to HfO₂, which should shift nothing, yet its vacuum step lies 0.26 ± 0.05 V from that of the stack with no layer, for an unknown cause. So the zero of these shifts is unsure by about that much, and those from the blank were mostly more negative than the measured ones.", "threshold_shift_of_all_cells_V": {"mean": -0.703, "standard_error": 0.071, "cells": 127, "mean_from_the_stack_with_no_layer": -0.442}, "r2SCAN": {"vacuum_step_hafnia_less_silica_eV": -1.083, "slab_gap_eV": 3.381, "highest_filled_state_shares": {"Si": 0.0, "O": 0.96, "Hf": 0.04, "Ca": 0.0, "In": 0.0}, "lowest_empty_state_shares": {"Si": 0.03, "O": 0.58, "Hf": 0.04, "Ca": 0.1, "In": 0.24}, "threshold_shift_V": -0.938, "largest_force_left_eV_per_angstrom": 0.251, "dopants": {"Ca": {"effective_coordination_number": 4.63, "oxygen_bond_angstrom": 2.295, "share_of_its_oxygens_on_Si": 0.45, "share_of_its_oxygens_on_Hf": 0.55}, "In": {"effective_coordination_number": 4.36, "oxygen_bond_angstrom": 2.058, "share_of_its_oxygens_on_Si": 0.5, "share_of_its_oxygens_on_Hf": 0.38}}, "Si_O_Si_bridges": 42, "oxygens_on_one_Si": 11, "O_O_bonds": 0}, "structure_from_the_learned_potentials": {"cell_angstrom": [10.5, 10.5, 29.0], "elements": "Si O O Si O O Si O O O O O O O O O O O Si Si O Si O O O O Si Si O O Si O O Si Si O Si O Si Si O O O O Si Si O O O O O O O Si Si O O O Si Si Si O O Si O O O Si O O O Si O Hf Hf O Hf O O O Hf O O Hf O O O O O O Hf Hf Hf O O O O Hf O Hf Hf O O Hf Hf O O Hf O Hf Hf O Hf O Hf O Hf O O O O O Hf O O Hf O O O Hf O O O O O O O O O O O Hf O Hf O Ca O Ca O Ca In O In Ca O O Ca Ca O O O", "tags": "11011001011100100110111101100100010001010000011110010010001101101000101011122212211221222112121122221112122112222112111122112212112121122122111211111111111111111", "positions_angstrom": [[7.447, 9.02, 12.212], [3.536, 6.815, 9.972], [6.627, 9.704, 5.625], [8.1, 4.063, 12.104], [7.865, 5.776, 12.524], [6.718, 4.893, 7.819], [4.509, 2.993, 8.532], [5.863, 2.966, 9.416], [7.6, 8.615, 7.916], [1.708, 1.837, 14.806], [5.286, 5.456, 11.909], [7.447, 9.294, 10.593], [5.556, 5.339, 5.481], [1.045, 4.351, 6.142], [3.855, 9.504, 9.974], [8.348, 3.036, 8.482], [1.243, 9.675, 5.756], [7.752, 4.345, 10.519], [2.138, 9.56, 13.148], [0.204, 8.68, 6.532], [0.941, 10.46, 12.432], [0.516, 0.61, 11.001], [3.387, 2.969, 13.291], [1.389, 8.092, 10.268], [4.457, 6.346, 7.601], [10.174, 2.013, 10.859], [2.975, 8.228, 10.56], [7.862, 9.688, 6.702], [9.864, 2.401, 6.445], [1.459, 4.021, 10.907], [4.021, 10.445, 8.641], [7.293, 3.114, 6.034], [2.915, 6.08, 5.508], [1.011, 2.768, 10.078], [3.371, 5.82, 8.664], [4.822, 3.277, 6.952], [7.117, 3.914, 9.062], [10.096, 9.986, 10.323], [1.555, 5.878, 6.398], [6.466, 6.475, 11.645], [3.652, 4.265, 9.081], [3.831, 10.454, 5.521], [1.917, 5.953, 7.979], [3.85, 1.557, 8.731], [6.113, 4.17, 6.48], [3.206, 1.626, 14.196], [6.796, 6.876, 10.087], [10.474, 6.274, 13.69], [7.12, 10.266, 13.119], [1.891, 1.73, 6.374], [5.171, 9.845, 7.66], [1.81, 1.277, 10.253], [8.015, 0.734, 7.19], [0.844, 2.901, 6.878], [8.974, 6.838, 13.57], [9.223, 9.119, 6.024], [2.683, 10.059, 7.806], [0.941, 3.118, 8.492], [0.015, 8.587, 9.647], [7.725, 8.118, 9.484], [2.395, 0.167, 6.319], [6.261, 7.87, 12.471], [8.817, 8.206, 12.659], [8.362, 2.306, 7.011], [3.337, 0.185, 13.406], [4.749, 7.971, 5.602], [0.517, 7.113, 6.14], [4.431, 6.442, 5.987], [9.252, 7.578, 9.713], [0.293, 8.938, 8.139], [9.419, 3.613, 12.849], [5.069, 9.499, 6.061], [7.579, 3.984, 19.65], [6.411, 2.293, 19.412], [8.3, 0.158, 17.251], [3.64, 9.291, 21.699], [4.758, 7.542, 21.988], [6.123, 0.54, 23.46], [2.375, 6.121, 17.345], [3.639, 5.796, 21.7], [4.755, 0.541, 21.985], [1.897, 10.128, 17.446], [5.03, 2.166, 17.915], [7.421, 9.285, 23.089], [3.64, 2.293, 21.698], [10.261, 7.582, 19.823], [8.891, 5.788, 21.7], [6.167, 2.285, 21.502], [8.565, 0.535, 23.511], [6.977, 0.546, 15.772], [8.852, 7.477, 18.291], [2.172, 9.29, 23.093], [1.249, 6.014, 19.206], [3.316, 4.043, 23.512], [4.616, 7.779, 15.931], [5.076, 4.019, 19.848], [8.565, 4.034, 23.51], [4.755, 4.044, 21.986], [8.57, 7.537, 23.517], [7.418, 2.285, 23.086], [3.638, 0.628, 18.349], [4.332, 1.371, 15.33], [7.374, 8.832, 17.554], [2.17, 2.292, 23.088], [3.906, 7.46, 17.767], [0.874, 4.042, 23.462], [8.892, 9.285, 21.699], [0.917, 9.478, 19.315], [5.105, 5.832, 17.81], [10.009, 7.537, 21.991], [10.005, 4.037, 21.986], [0.921, 9.28, 21.508], [7.42, 5.786, 23.089], [10.297, 0.626, 19.821], [6.231, 9.222, 19.361], [3.322, 7.544, 23.519], [1.113, 2.408, 19.427], [7.512, 7.509, 19.736], [2.135, 4.214, 19.435], [2.322, 0.585, 19.802], [6.168, 9.283, 21.504], [6.128, 7.537, 23.462], [0.947, 1.148, 16.485], [9.651, 0.693, 15.785], [6.124, 4.04, 23.46], [2.17, 5.792, 23.092], [9.911, 9.196, 17.778], [0.917, 2.285, 21.504], [7.436, 0.462, 19.091], [8.998, 4.049, 18.217], [6.168, 5.787, 21.504], [4.674, 9.427, 18.002], [0.918, 5.786, 21.506], [10.164, 3.962, 19.844], [10.409, 2.514, 17.688], [3.316, 0.543, 23.51], [8.89, 2.284, 21.696], [5.055, 0.564, 19.912], [0.878, 7.536, 23.467], [0.874, 0.542, 23.461], [7.732, 5.723, 17.791], [6.32, 5.704, 19.425], [4.987, 7.494, 19.754], [10.006, 0.536, 21.986], [6.984, 3.058, 12.749], [8.488, 1.35, 13.838], [2.383, 2.161, 17.695], [3.661, 4.096, 17.862], [2.245, 7.842, 19.157], [5.314, 9.675, 14.781], [5.174, 3.907, 13.21], [2.93, 8.473, 12.177], [6.053, 2.379, 16.093], [1.013, 4.32, 12.929], [1.634, 8.925, 14.503], [5.659, 4.188, 15.218], [0.915, 7.256, 15.658], [6.347, 6.274, 15.909], [10.224, 5.868, 17.826], [8.284, 6.959, 14.996], [7.704, 2.547, 17.514]]}, "structure_after_r2SCAN": {"cell_angstrom": [10.5, 10.5, 29.0], "elements": "Si O O Si O O Si O O O O O O O O O O O Si Si O Si O O O O Si Si O O Si O O Si Si O Si O Si Si O O O O Si Si O O O O O O O Si Si O O O Si Si Si O O Si O O O Si O O O Si O Hf Hf O Hf O O O Hf O O Hf O O O O O O Hf Hf Hf O O O O Hf O Hf Hf O O Hf Hf O O Hf O Hf Hf O Hf O Hf O Hf O O O O O Hf O O Hf O O O Hf O O O O O O O O O O O Hf O Hf O Ca O Ca O Ca In O In Ca O O Ca Ca O O O", "tags": "11011001011100100110111101100100010001010000011110010010001101101000101011122212211221222112121122221112122112222112111122112212112121122122111211111111111111111", "positions_angstrom": [[7.342, 9.381, 12.128], [3.448, 6.896, 9.925], [6.627, 9.704, 5.625], [7.906, 4.425, 12.058], [7.723, 6.128, 12.392], [6.718, 4.893, 7.819], [4.509, 2.993, 8.532], [5.866, 2.968, 9.42], [7.6, 8.615, 7.916], [1.516, 2.554, 14.312], [5.139, 5.867, 11.671], [7.38, 9.598, 10.497], [5.556, 5.339, 5.481], [1.045, 4.351, 6.142], [3.871, 9.546, 9.983], [8.348, 3.036, 8.482], [1.243, 9.675, 5.756], [7.689, 4.528, 10.452], [2.162, 9.728, 13.163], [0.204, 8.68, 6.532], [0.941, 10.537, 12.393], [0.56, 0.786, 11.021], [3.346, 3.133, 12.717], [1.363, 8.256, 10.358], [4.457, 6.346, 7.601], [10.227, 2.204, 10.972], [2.962, 8.308, 10.591], [7.862, 9.688, 6.702], [9.864, 2.401, 6.445], [1.406, 4.279, 10.788], [4.021, 10.445, 8.641], [7.293, 3.114, 6.034], [2.915, 6.08, 5.508], [1.03, 2.936, 10.095], [3.371, 5.82, 8.664], [4.822, 3.277, 6.952], [7.117, 3.914, 9.062], [10.165, 10.245, 10.194], [1.555, 5.878, 6.398], [6.345, 6.851, 11.545], [3.652, 4.265, 9.081], [3.831, 10.454, 5.521], [1.917, 5.953, 7.979], [3.85, 1.557, 8.731], [6.113, 4.17, 6.48], [3.038, 2.072, 13.895], [6.735, 7.151, 10.011], [10.337, 6.536, 13.387], [7.027, 10.631, 13.032], [1.891, 1.73, 6.374], [5.171, 9.845, 7.66], [1.864, 1.489, 10.335], [8.015, 0.734, 7.19], [0.844, 2.901, 6.878], [8.868, 7.166, 13.358], [9.223, 9.119, 6.024], [2.683, 10.059, 7.806], [0.941, 3.118, 8.492], [0.023, 8.763, 9.677], [7.724, 8.34, 9.501], [2.395, 0.167, 6.319], [6.177, 8.217, 12.398], [8.721, 8.568, 12.53], [8.362, 2.306, 7.011], [3.218, 0.493, 13.458], [4.749, 7.971, 5.602], [0.517, 7.113, 6.14], [4.431, 6.442, 5.987], [9.228, 7.812, 9.842], [0.293, 8.938, 8.139], [9.212, 3.926, 12.777], [5.069, 9.499, 6.061], [7.282, 5.147, 19.273], [6.127, 3.459, 19.045], [8.127, 1.324, 17.048], [3.31, 10.481, 21.295], [4.427, 8.733, 21.584], [5.792, 1.73, 23.056], [2.131, 7.119, 17.048], [3.308, 6.987, 21.295], [4.425, 1.732, 21.581], [1.586, 11.31, 17.039], [4.772, 3.306, 17.536], [7.091, 10.476, 22.684], [3.31, 3.484, 21.293], [9.961, 8.722, 19.453], [8.56, 6.979, 21.295], [5.836, 3.476, 21.097], [8.235, 1.726, 23.106], [6.853, 1.61, 15.472], [8.546, 8.636, 17.948], [1.842, 10.48, 22.688], [0.959, 7.151, 18.878], [2.986, 5.234, 23.107], [4.481, 8.694, 15.561], [4.779, 5.182, 19.46], [8.235, 5.224, 23.105], [4.425, 5.235, 21.581], [8.24, 8.728, 23.112], [7.087, 3.475, 22.682], [3.367, 1.772, 17.9], [4.064, 2.151, 15.151], [7.104, 10.019, 17.187], [1.839, 3.482, 22.683], [3.62, 8.538, 17.325], [0.543, 5.232, 23.057], [8.562, 10.476, 21.295], [0.642, 10.645, 18.92], [4.839, 6.928, 17.431], [9.679, 8.728, 21.587], [9.675, 5.227, 21.582], [0.59, 10.471, 21.104], [7.09, 6.977, 22.684], [9.972, 1.839, 19.345], [5.899, 10.378, 18.955], [2.991, 8.734, 23.114], [0.83, 3.588, 19.032], [7.193, 8.696, 19.37], [1.858, 5.352, 19.118], [2.019, 1.765, 19.364], [5.838, 10.474, 21.1], [5.798, 8.728, 23.058], [0.721, 2.335, 16.114], [9.458, 1.743, 15.533], [5.793, 5.231, 23.056], [1.839, 6.983, 22.687], [9.603, 10.357, 17.505], [0.586, 3.476, 21.099], [7.117, 1.607, 18.808], [8.707, 5.217, 17.835], [5.838, 6.978, 21.099], [4.384, 10.558, 17.504], [0.588, 6.976, 21.102], [9.868, 5.154, 19.45], [10.171, 3.797, 17.237], [2.986, 1.734, 23.106], [8.559, 3.475, 21.292], [4.71, 1.698, 19.494], [0.548, 8.727, 23.062], [0.544, 1.732, 23.057], [7.448, 6.892, 17.454], [6.03, 6.861, 19.044], [4.66, 8.66, 19.319], [9.676, 1.726, 21.582], [6.739, 3.544, 12.77], [8.298, 1.88, 13.609], [2.128, 3.346, 17.282], [3.409, 5.216, 17.537], [1.926, 8.998, 18.714], [5.288, 10.568, 14.796], [4.864, 4.388, 12.952], [2.98, 8.65, 12.199], [5.832, 3.353, 15.742], [0.825, 4.516, 12.79], [1.611, 9.099, 14.49], [5.168, 5.079, 14.884], [0.515, 7.535, 15.422], [6.071, 7.121, 15.486], [9.959, 7.019, 17.458], [8.291, 7.315, 14.834], [7.455, 3.647, 17.195]]}, "run_times": ["melt and quench of 2 cells with the learned potential PET-MAD, 64 runs (161 atoms): 2,178 to 7,550 s each on 4 vCPUs (AMD EPYC, Intel Xeon).", "r²SCAN relaxation, 127 runs (161 atoms): 115 to 838 s each on 16 vCPUs (AMD EPYC, Intel Xeon).", "HSE06 single point, 4 runs (161 atoms): 594 to 730 s each on 16 vCPUs (AMD EPYC)."]}